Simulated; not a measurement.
{"formula": "CsRbIn2Cl8", "space_group": "I-4", "property": "effective masses", "method": {"name": "r²SCAN+rVV10 without spin–orbit coupling or phonons, as the bare bands' conductivity masses, averaged over each edge's carriers at 300 K", "program": "The DFT code and BoltzTraP2 26.3.1", "known_error": "We have no test on bands as narrow as its holes', whose masses depend strongly on the functional, and whose real carriers often hop as small polarons, while in our tests the electrons' masses of 12 semiconductors were 8% off HSE06's."}, "notes": ["A carrier's mass is the harmonic mean over directions.", "The distance to the next band is the least at one k-point, among the states within 0.1 eV of the edge.", "Spin–orbit coupling on its heavy atoms can change the masses markedly.", "Spin–orbit coupling splits a degenerate valence top, and can make the holes' density-of-states mass lighter.", "Values are capped at 50 mₑ. A heavier mass is only rough, and the interpolation's noise can make it far too light.", "The remaining notes are on the crystal's structure and ground state.", "The gap of a halide in r²SCAN+rVV10 is typically 25 to 35% too narrow, by our tests."], "values": {"electron_mass_mₑ": 0.66, "electron_masses_by_direction_mₑ": {"in the ab plane": 0.64, "along c": 0.7}, "electron_density_of_states_mass_mₑ": 0.63, "effective_density_of_conduction_states_at_300_K_per_cm3": 1.3e+19, "conduction_bottom_at": "Γ", "distance_to_the_next_conduction_band_eV": 0.86, "hole_mass_mₑ": 10, "hole_masses_by_direction_mₑ": {"in the ab plane": 7.2, "along c": "over 50"}, "hole_density_of_states_mass_mₑ": 13, "effective_density_of_valence_states_at_300_K_per_cm3": 1.1e+21, "valence_top_at": "Γ", "distance_to_the_next_valence_band_eV": 0.0}, "structure": {"cell": {"a": 7.131, "c": 15.53}, "sites": [["Cs", "2a", 0, 0, 0], ["Rb", "2c", 0, 0.5, 0.25], ["In", "2b", 0, 0, 0.5], ["In", "2d", 0, 0.5, 0.75], ["Cl", "8g", 0.1477, 0.2327, 0.4133], ["Cl", "8g", 0.163, 0.7281, 0.8332]], "relaxed_in": "r²SCAN+rVV10", "starting_structure": "a calculated one from the Alexandria database"}, "ground_state": {"method": "r²SCAN+rVV10", "program": "dft", "energy_above_hull_meV_per_atom": 52, "magnetic_order": "none"}, "notes_on_the_results": {"notes": ["Holes, whose edge lies at Γ: 7.17 mₑ in the ab plane and 51 along c, with a harmonic mean of 10.0. Their density-of-states mass, with all bands and valleys, is 12.6 mₑ. Two bands meet at the edge, to within 5 meV."]}, "run_times": {"this_property": ["r²SCAN+rVV10 single point with band energies (12 atoms, 32 k-points, bands at 24 k-points): 22 s on 4 vCPUs (Intel Xeon).", "r²SCAN+rVV10 single point with band energies, 4 runs (12 atoms, 32 k-points): from 8 s (bands at 92 k-points) to 46 s (bands at 320 k-points) on 16 vCPUs, summing to 93 s.", "BoltzTraP2, band interpolation and Boltzmann transport (12 atoms, 9 bands, 240 irreducible k-points): 10 s on 4 vCPUs (AMD EPYC).", "Together these used 27 vCPU-minutes."]}}